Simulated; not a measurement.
{"step": "MoCp2Cl2* + H* → MoCpCl2* + CpH*", "covered_by": "H*, 20 in the cell, or 11.4 a nm²", "abbreviations": {"CpH": "cyclopentadiene, C5H6", "Cp": "cyclopentadienyl, C5H5"}, "face": "Mo(110)", "about": "Part of a network of reactions for the thermal atomic layer deposition of Mo on itself. The slab was cut from the crystal at rev-vdW-DF2's lattice (a = 3.149 Å), and is 6.7 Å thick, with its lowest 50% of atoms held. In rev-vdW-DF2's tests of this slab with Cl, CO and an adatom, a finer k-mesh than the energies' moved an energy of adsorption by up to 0.03 eV (1.5%), a wider cell (where the site was the same) by 0.02 eV (0.8%), and more held layers by 0.02 eV (0.9%), where the percentages are of those energies' mean size. ", "method": "Plane-wave PAW DFT in our DFT code. rev-vdW-DF2 made the structures and vibrations, from starts that learned potentials proposed, and r²SCAN+rVV10, optB88-vdW and RPBE are single points on those structures. optB88-vdW is close kin to rev-vdW-DF2, so their agreement shows little. RPBE has no dispersion, so it binds large fragments too weakly, to the slab and to each other. A star marks what is adsorbed. Energies are electronic, with no zero-point energy unless they say so. PET-MAD ran with D3 dispersion. The slab is Mo100, with its lowest 50 atoms held, in a cell of 1.75 nm² by 27.5 Å, with a dipole correction. Its k-mesh is 2×2 shifted for structures and 3×3 for energies, which are extrapolated from a Gaussian smearing of 0.2 eV. Each energy had a search for lower electronic states. rev-vdW-DF2's also tested for a magnet, and the other methods have spin only where it found one. In a bond or a structure the slab's atoms are marked (s) and the layer's (l), and z is from the slab's highest atom under the layer alone. Atoms count as bonded within 1.22 times the sum of their covalent radii plus 0.1 Å, and hollows of different stacking aren't told apart. Wavenumbers are with the slab held still, so by the reduced mass the stretch of a bond to one of its atoms is too low, by up to about half where that atom is much the lighter. The layer is held still too, so the stretch of a heavy atom's bond to one of its light atoms can be several times too low. The layer's copies are spectators, and whatever the equation names is added to them. Every structure has that same count, which stay whole on the slab but are arranged anew, and its energy is taken against the layer alone, as its own search arranged it, which needn't be the lowest way. What is added can squeeze the spectators into the rest of a small cell, which can cost more than on a wide face at this coverage. Only a metal atom that is added, bare or in a complex, may bond to spectators, and not if one of its ligands is their like. Any other bond to one counts as another species, and so as another step. Whether such a layer would form, or last at a process's temperature, isn't tested here. Each reactant and product is at its lowest found, in a cell of its own with the whole layer. But MoCp2Cl2* was sought by landing the free molecule, so a lower form may lie behind a barrier. A path may pass through such a form, and the values still count from the given one.", "the_layer_alone_in_rev-vdW-DF2": {"copies_by_their_bonds": {"H to 3 Mo": 20}}, "search": "The learned potential PET-MAD began 64 scans, and refined the lowest. DFT tried 2 of its lowest paths, and a lower one may exist. Moves between sites, of the spectators too, are taken to be faster than the step.", "known_errors": ["Against 15 barriers of small molecules on Ru, Rh, Ir and NiAl, derived from measurements (three are those of functionals that match molecular beams, one of them RPBE), the mean absolute error was 0.41 eV (46% of the mean size) in rev-vdW-DF2, 0.50 (55%) in r²SCAN+rVV10, 0.35 (39%) in optB88-vdW and 0.16 (18%) in RPBE. On average rev-vdW-DF2 put the 7 from the gas 0.56 eV (77%) too low, the 5 splittings on the surface 0.29 eV (31%) too low and the 3 recombinations 0.28 eV (22%) too high. In rev-vdW-DF2, 29 differences between them of over 0.2 eV (0.87 on average) were 58% off, and 86% had the right sign. So rev-vdW-DF2 missed our pass mark (0.2 eV and 25%, with differences under 50% off and 85% right in sign). RPBE met it. Trends between faces are barely tested. No measured case had a halogen, a precursor or a large ligand, or was on Mo or a silicide.", "In all 26 whole reactions that were checked against tabulated enthalpies (of metal halides, carbonyls and RuO₄), all four methods put the way from the gaseous precursor to the film too far uphill, by a mean 1.6 to 1.9 eV a molecule (47% to 57% of the mean size). Their spread doesn't show this error, and how it's shared among the steps is unknown.", "That check is of clean faces. Among spectators only two values were checked, water's binding among O on Ru and CO's barrier to burning among O on Rh (with 0.44 of a layer, against the measured 0.5), and the mean absolute error was 0.18 eV (20% of the mean size) in rev-vdW-DF2, 0.33 (37%) in r²SCAN+rVV10, 0.18 (21%) in optB88-vdW and 0.27 (30%) in RPBE. These are too few for a pass.", "A lower arrangement may exist. A fragment that is no step's reactant has seldom had such a start.", "Of 161 random states and tops on covered faces, a search twice as long from another seed found one lower by over 0.1 eV for 29 (18%), by 1.12 eV at most, and only a higher one for 25. It found one for 1 of the 2 that had none.", "In 14 random cases with no spin in the narrower cells, VASP's r²SCAN+rVV10 gave the saddles' heights over their two ends within 0.008 eV of this program's on average (1.0% of their mean size), and 0.04 eV at worst."], "outcome": "On the lowest proposed path DFT couldn't converge this step's saddle, so the barrier is only an estimate, which may be too high or too low. The top is no stationary point: DFT relaxed it with its reacting coordinates held where PET-MAD's path was highest, and with springs on any other bond within the adsorbate that was about to part. Its distances from the slab were held too, as a first relaxation slid away from that point or was otherwise unsound. ", "in_rev-vdW-DF2": {"apart": {"MoCp2Cl2*": "Cl to 2 Mo (×2)", "H*": "H to 3 Mo"}, "at_the_top": {"bonds_to_the_slab_Å": {"Mo1–Mo(s)": [2.62, 2.73, 2.8], "Cl22–Mo(s)": [2.54, 2.66], "Cl23–Mo(s)": [2.51, 2.62, 2.89], "H24–Mo(s)": [1.87, 2.06]}, "own_bonds_Å": {"C2–C4": 1.45, "C4–C6": 1.37, "C6–C8": 1.49, "C2–C10": 1.37, "C8–C10": 1.47, "Mo1–C12": 2.29, "Mo1–C14": 2.35, "C12–C14": 1.43, "Mo1–C16": 2.42, "C14–C16": 1.43, "Mo1–C18": 2.39, "C16–C18": 1.41, "Mo1–C20": 2.3, "C12–C20": 1.43, "C18–C20": 1.43, "Mo1–Cl22": 2.53, "Mo1–Cl23": 2.46}, "bader_charge_e": -1.13, "bader_charges_e": {"Mo1": 0.81, "C2": -0.04, "C4": -0.04, "C6": -0.06, "C8": -0.15, "C10": -0.07, "C12": -0.15, "C14": -0.14, "C16": -0.09, "C18": -0.11, "C20": -0.15, "Cl22": -0.59, "Cl23": -0.59}, "work_function_eV": {"the_layer_alone": 4.84, "with_it": 4.33}, "wavenumbers_cm-1": "771i 28i 35 50 62 69 87 91 95 119 126 145 162 170 182 208 215 244 266 294 329 339 506 569 573 576 634 677 709 777 784 785 791 805 817 821 834 857 874 880 906 956 986 997 1015 1029 1041 1051 1070 1092 1105 1189 1240 1260 1335 1348 1354 1398 1399 1423 1458 1506 3063 3072 3106 3118 3130 3131 3134 3144 3147 3153", "to_the_nearest_spectators_Å": ["H13–H(l) 2.31", "H11–H(l) 2.36", "Cl22–H(l) 2.85"]}}, "notes": ["MoCp2Cl2* is bound differently on the clean face (Mo to 1 Mo; C to 2 Mo (×2); C to 1 Mo (×3); H to 1 Mo; Cl to 2 Mo; Cl to 1 Mo), so the two faces' values are of unlike states.", "Some of the clean face's values are from a cell of another width.", "The clean face's top is no saddle.", "The two faces' tops are bound in unlike ways, so their difference includes a change of path."], "doubts": ["Some of these results are doubtful; see the notes after them."], "notes_on_the_results": {"doubts": ["In rev-vdW-DF2 1 of 6 starts of MoCp2Cl2* didn't stay as they were. The lowest of those became MoH(cyclo[CCHCHCHCH])CpCl2*, 0.47 eV below the given state, which may be short-lived.", "In rev-vdW-DF2 1 of 5 starts of MoCp2Cl2* on the clean face didn't stay as they were. The lowest of those became Mo(cyclo[CCHCHCHCH])CpCl* + Cl* + H*, 3.15 eV below the given state, which may be short-lived.", "On PET-MAD 28 of 64 starts of MoCp2Cl2* on the clean face broke up, so it may split as it lands. Its state is only the lowest that stayed whole."]}, "run_times": ["a search for a fragment's layers with the learned potential PET-MAD (142 atoms): 2,122 s on 16 vCPUs (AMD EPYC).", "anneals by molecular dynamics, and relaxations with a learned potential, and not DFT (120 atoms): 104 s on one shared H100.", "relaxations with a learned potential, and not DFT (120 atoms): 1 s on one shared H100.", "rev-vdW-DF2 relaxation of a slab in our DFT code, 4 runs (120 atoms): 72 to 83 s each on 16 vCPUs (AMD EPYC).", "rev-vdW-DF2 single point on a slab in our DFT code, with a search for lower electronic states, 3 runs (120 atoms): 57 to 734 s each on 16 vCPUs (AMD EPYC).", "a search for a fragment's poses with the learned potential PET-MAD (123 atoms): 696 s on 16 vCPUs (AMD EPYC).", "a search for a step's saddles with the learned potential PET-MAD, 2 runs (124 to 144 atoms): 5,562 to 6,088 s each on 16 vCPUs (AMD EPYC).", "a search for a fragment's poses among spectators with the learned potential PET-MAD (143 atoms): 732 s on 16 vCPUs (Intel Xeon).", "rev-vdW-DF2 search for a saddle and its ends in our DFT code, with the learned potential PET-MAD choosing the steps (144 atoms): 29,007 s on 16 vCPUs (Intel Xeon).", "r²SCAN+rVV10 single point on a slab in our DFT code, with a search for lower electronic states, 2 runs (120 to 144 atoms): 262 to 935 s each on 16 vCPUs (AMD EPYC, Intel Xeon).", "optB88-vdW single point on a slab in our DFT code, with a search for lower electronic states, 2 runs (120 to 144 atoms): 132 to 380 s each on 16 vCPUs (AMD EPYC, Intel Xeon).", "RPBE single point on a slab in our DFT code, with a search for lower electronic states, 2 runs (120 to 144 atoms): 77 to 162 s each on 16 vCPUs (AMD EPYC, Intel Xeon).", "rev-vdW-DF2 relaxation of a held top in our DFT code, with the learned potential PET-MAD choosing the steps (144 atoms): 504 s on 16 vCPUs (Intel Xeon).", "a run of our DFT code that needed more memory (144 atoms): 411 s on 16 vCPUs (Intel Xeon).", "rev-vdW-DF2 single point on a slab in our DFT code, with a search for lower electronic states (144 atoms): 335 s on 32 vCPUs (AMD EPYC).", "rev-vdW-DF2 force constants of an adsorbate by finite differences in our DFT code, 4 runs (144 atoms): 1,919 to 3,618 s each on 16 vCPUs (Intel Xeon)."]}